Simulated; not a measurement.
{"formula": "LaGa6", "space_group": "P4/nbm", "property": "shifts of the vibrations at Γ with pressure", "method": {"name": "harmonic modes at Γ, from force constants by perturbation theory in r²SCAN, in cells with 2% less and more volume, with the shape and atoms relaxed", "program": "The DFT code, with our own scripts for the modes and their slopes", "known_error": "In our only test on a metal, Sb, the slope was nearly twice the measured one, while in 14 insulators without moments, half of 62 measured slopes, all under 10 cm⁻¹ per GPa, were met within 0.4."}, "notes": ["A Grüneisen parameter is −d ln ν/d ln V, and a slope is that times the frequency over the bulk modulus, both at zero pressure and 0 K.", "A line whose frequency is imaginary or zero is given no shift.", "Under 50 cm⁻¹ neither a Grüneisen parameter nor a slope counts as a value, since a small error in the forces can change them much.", "In our tests, two codes' Grüneisen parameters differed by up to 0.15 for lines above 170 cm⁻¹, and mostly by up to 0.4 for those from 90 to 150, and none under 90 was compared. For a line near 90 cm⁻¹ that pressure softens fast, they were −5.9 and −4.4.", "A negative frequency is an imaginary one.", "The k-points can move a metal's low modes far: in our tests a denser mesh raised one by half in one metal, and made a large imaginary one real in another.", "The remaining notes are on the crystal's structure and ground state.", "A real form can lie above another if it is made at high pressure or temperature. DFT can also misrank two forms, as r²SCAN puts rutile above anatase, and hcp Co above bcc."], "caution": "Some of these results are doubtful; see the notes after them.", "structure": {"origin_choice": 2, "cell": {"a": 6.084, "c": 7.687}, "sites": [["La", "2c", 0.75, 0.25, 0], ["Ga", "4g", 0.25, 0.25, 0.161], ["Ga", "8m", 0.0186, 0.9814, 0.3422]], "relaxed_in": "r²SCAN", "starting_structure": "a calculated one from the Materials Project"}, "values": {"highest_mode_slope_cm-1_per_GPa": null, "highest_mode_gruneisen_parameter": null, "least_gruneisen_parameter_of_modes_from_50_cm-1": null, "modes": [{"frequency_cm-1": -59, "symmetry": "Eg", "allowed_in": "Raman", "gruneisen_parameter": null, "slope_cm-1_per_GPa": null, "kinetic_energy_and_motion": "Ga 100%"}, {"frequency_cm-1": -25, "symmetry": "Eu", "allowed_in": "infrared", "gruneisen_parameter": null, "slope_cm-1_per_GPa": null, "kinetic_energy_and_motion": "Ga 93%"}, {"frequency_cm-1": -15, "symmetry": "B2g", "allowed_in": "Raman", "gruneisen_parameter": null, "slope_cm-1_per_GPa": null, "kinetic_energy_and_motion": "Ga 99%"}, {"frequency_cm-1": 19, "symmetry": "A1g", "allowed_in": "Raman", "gruneisen_parameter": null, "slope_cm-1_per_GPa": null, "kinetic_energy_and_motion": "Ga 100%"}, {"frequency_cm-1": 22, "symmetry": "A2u", "allowed_in": "infrared", "gruneisen_parameter": null, "slope_cm-1_per_GPa": null, "kinetic_energy_and_motion": "Ga 99%"}, {"frequency_cm-1": 69, "symmetry": "B1u", "allowed_in": "neither Raman nor infrared", "gruneisen_parameter": null, "slope_cm-1_per_GPa": null, "kinetic_energy_and_motion": "Ga 100%"}, {"frequency_cm-1": 70, "symmetry": "Eg", "allowed_in": "Raman", "gruneisen_parameter": null, "slope_cm-1_per_GPa": null, "kinetic_energy_and_motion": "Ga 100%"}, {"frequency_cm-1": 72, "symmetry": "A2g", "allowed_in": "neither Raman nor infrared", "gruneisen_parameter": null, "slope_cm-1_per_GPa": null, "kinetic_energy_and_motion": "Ga 100%"}, {"frequency_cm-1": 90, "symmetry": "Eu", "allowed_in": "infrared", "gruneisen_parameter": null, "slope_cm-1_per_GPa": null, "kinetic_energy_and_motion": "Ga 100%"}, {"frequency_cm-1": 106, "symmetry": "Eg", "allowed_in": "Raman", "gruneisen_parameter": null, "slope_cm-1_per_GPa": null, "kinetic_energy_and_motion": "La 80%, Ga 20%"}, {"frequency_cm-1": 112, "symmetry": "B2g", "allowed_in": "Raman", "gruneisen_parameter": null, "slope_cm-1_per_GPa": null, "kinetic_energy_and_motion": "La 98%"}, {"frequency_cm-1": 118, "symmetry": "B1u", "allowed_in": "neither Raman nor infrared", "gruneisen_parameter": null, "slope_cm-1_per_GPa": null, "kinetic_energy_and_motion": "Ga 100%"}, {"frequency_cm-1": 119, "symmetry": "Eu", "allowed_in": "infrared", "gruneisen_parameter": null, "slope_cm-1_per_GPa": null, "kinetic_energy_and_motion": "La 64%, Ga 36%"}, {"frequency_cm-1": 120, "symmetry": "A2u", "allowed_in": "infrared", "gruneisen_parameter": null, "slope_cm-1_per_GPa": null, "kinetic_energy_and_motion": "La 71%, Ga 29%"}, {"frequency_cm-1": 126, "symmetry": "A1u", "allowed_in": "neither Raman nor infrared", "gruneisen_parameter": null, "slope_cm-1_per_GPa": null, "kinetic_energy_and_motion": "Ga 100%"}, {"frequency_cm-1": 132, "symmetry": "B2u", "allowed_in": "neither Raman nor infrared", "gruneisen_parameter": null, "slope_cm-1_per_GPa": null, "kinetic_energy_and_motion": "Ga 100%"}, {"frequency_cm-1": 134, "symmetry": "B1g", "allowed_in": "Raman", "gruneisen_parameter": null, "slope_cm-1_per_GPa": null, "kinetic_energy_and_motion": "Ga 100%"}, {"frequency_cm-1": 160, "symmetry": "Eg", "allowed_in": "Raman", "gruneisen_parameter": null, "slope_cm-1_per_GPa": null, "kinetic_energy_and_motion": "Ga 81%, La 19%"}, {"frequency_cm-1": 176, "symmetry": "Eu", "allowed_in": "infrared", "gruneisen_parameter": null, "slope_cm-1_per_GPa": null, "kinetic_energy_and_motion": "Ga 100%"}, {"frequency_cm-1": 178, "symmetry": "A2u", "allowed_in": "infrared", "gruneisen_parameter": null, "slope_cm-1_per_GPa": null, "kinetic_energy_and_motion": "Ga 96%"}, {"frequency_cm-1": 196, "symmetry": "A2g", "allowed_in": "neither Raman nor infrared", "gruneisen_parameter": null, "slope_cm-1_per_GPa": null, "kinetic_energy_and_motion": "Ga 100%"}, {"frequency_cm-1": 205, "symmetry": "Eu", "allowed_in": "infrared", "gruneisen_parameter": null, "slope_cm-1_per_GPa": null, "kinetic_energy_and_motion": "Ga 97%"}, {"frequency_cm-1": 205, "symmetry": "Eg", "allowed_in": "Raman", "gruneisen_parameter": null, "slope_cm-1_per_GPa": null, "kinetic_energy_and_motion": "Ga 100%"}, {"frequency_cm-1": 220, "symmetry": "A1g", "allowed_in": "Raman", "gruneisen_parameter": null, "slope_cm-1_per_GPa": null, "kinetic_energy_and_motion": "Ga 100%"}, {"frequency_cm-1": 244, "symmetry": "B2g", "allowed_in": "Raman", "gruneisen_parameter": null, "slope_cm-1_per_GPa": null, "kinetic_energy_and_motion": "Ga 100%"}, {"frequency_cm-1": 251, "symmetry": "Eg", "allowed_in": "Raman", "gruneisen_parameter": null, "slope_cm-1_per_GPa": null, "kinetic_energy_and_motion": "Ga 99%"}, {"frequency_cm-1": 254, "symmetry": "A1u", "allowed_in": "neither Raman nor infrared", "gruneisen_parameter": null, "slope_cm-1_per_GPa": null, "kinetic_energy_and_motion": "Ga 100%"}, {"frequency_cm-1": 270, "symmetry": "A1g", "allowed_in": "Raman", "gruneisen_parameter": null, "slope_cm-1_per_GPa": null, "kinetic_energy_and_motion": "Ga 100%"}], "bulk_modulus_GPa": 67, "percent_change_of_axes_for_1_percent_of_volume": {"a": 0.4, "c": 0.2}}, "ground_state": {"method": "r²SCAN", "program": "dft", "energy_above_hull_meV_per_atom": 15, "magnetic_order": "none"}, "notes_on_the_results": {"notes": ["If it's really a metal, free electrons largely hide the infrared lines.", "An imaginary frequency means that in r²SCAN the crystal would distort along that vibration. Moving the atoms along the vibration at 59i cm⁻¹ would lower the space group to P2/c or C2/m, or further, depending on how its components are combined.", "No shift counts as a value, since the structure is unstable as calculated.", "Its harmonic spectrum, by frozen waves, has a mode of 60i cm⁻¹ at Γ, so the crystal may distort at 0 K, and all of this is for the undistorted structure.", "The remaining notes are on the crystal's structure and ground state.", "The crystal lies 15 meV per atom above another structure of this formula, one from our own calculations in space group C2/m."]}, "run_times": {"this_property": ["r²SCAN relaxation in a fixed cell, 5 runs (14 atoms, 320 k-points): from 11 s (1 step) to 27 s (6 steps) on 16 vCPUs (AMD EPYC), summing to 82 s.", "r²SCAN DFPT Γ-point phonons with their ground state, 3 runs (14 atoms, 320 k-points): 14 to 15 min each on 16 vCPUs (AMD EPYC), summing to 44 min.", "Together these used 12 vCPU-hours."]}}